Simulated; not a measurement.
{"formula": "NiPtAl", "space_group": "I4mm", "property": "plasma frequency and Fermi velocity", "method": {"name": "r²SCAN", "program": "The DFT code and BoltzTraP2 26.3.1", "known_error": "In our tests on 28 metals, its plasma frequencies missed the measured ones by 13% in the median and were mostly too high, most of all in the magnets Fe and FeSn, at 1.7 and 2.6 times the measured."}, "notes": ["BoltzTraP2 interpolated the bands from 1183 irreducible k-points. The sums over the Fermi surface are at 300 K, without spin–orbit coupling. The plasma frequency is Drude's, unscreened. All electrons are taken to have one mean free path λ, which isn't calculated. Correlations that make electrons heavier are left out."], "structure": {"cell": {"a": 2.868, "c": 9.404}, "sites": [["Ni", "2a", 0, 0, 0], ["Pt", "2a", 0, 0, 0.3114], ["Al", "2a", 0, 0, 0.6417]], "relaxed_in": "r²SCAN", "starting_structure": "a calculated one from the Alexandria database"}, "values": {"plasma_frequency_eV": 5.88, "rms_fermi_velocity_1e5_m_per_s": 6.5, "resistivity_times_mean_free_path_1e-16_ohm_m2": 9.74, "lowest_plasma_frequency_eV": 5.81, "highest_plasma_frequency_eV": 6.02, "resistivity_times_mean_free_path_along_best_axis_1e-16_ohm_m2": 9.71, "resistivity_times_mean_free_path_along_worst_axis_1e-16_ohm_m2": 9.79}, "ground_state": {"method": "r²SCAN", "program": "dft", "energy_above_hull_meV_per_atom": 112, "magnetic_order": "none"}, "notes_on_the_results": {"notes": ["The plasma frequency is 5.81 eV in the ab plane and 6.02 along c, with a root mean square of 5.88. On their own k-mesh, these sums have 0.40 states per eV and atom at the Fermi level.", "The resistivity times λ is 9.71 × 10⁻¹⁶ Ω m² in the ab plane and 9.79 along c, with a harmonic mean of 9.74."]}, "run_times": {"this_property": ["r²SCAN single point with band energies, 5 runs (3 atoms, 1,125 k-points): from 9 s (bands at 180 k-points) to 23 s (bands at 1,183 k-points) on 4 vCPUs (Intel Xeon), summing to 69 s.", "BoltzTraP2, band interpolation and Boltzmann transport, 3 runs (3 atoms, 4 bands): from 12 s (180 irreducible k-points) to 20 s (1,183 irreducible k-points) on 4 vCPUs (AMD EPYC), summing to 44 s.", "Together these used 7.5 vCPU-minutes."]}}